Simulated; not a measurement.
{"formula": "Ca3Pd9B2Bi", "space_group": "P-3m1", "property": "plasma frequency and Fermi velocity", "method": {"name": "r²SCAN", "program": "The DFT code and BoltzTraP2 26.3.1", "known_error": "In our tests on 28 metals, its plasma frequencies missed the measured ones by 13% in the median and were mostly too high, most of all in the magnets Fe and FeSn, at 1.7 and 2.6 times the measured."}, "notes": ["BoltzTraP2 interpolated the bands from 244 irreducible k-points. The sums over the Fermi surface are at 300 K, without spin–orbit coupling. The plasma frequency is Drude's, unscreened. All electrons are taken to have one mean free path λ, which isn't calculated. Correlations that make electrons heavier are left out."], "values": {"plasma_frequency_eV": 2.07, "rms_fermi_velocity_1e5_m_per_s": 4.49, "resistivity_times_mean_free_path_1e-16_ohm_m2": 55.6, "lowest_plasma_frequency_eV": 1.99, "highest_plasma_frequency_eV": 2.11, "resistivity_times_mean_free_path_along_best_axis_1e-16_ohm_m2": 53.8, "resistivity_times_mean_free_path_along_worst_axis_1e-16_ohm_m2": 59.5}, "structure": {"cell": {"a": 5.854, "c": 9.217}, "sites": [["Ca", "1a", 0, 0, 0], ["Ca", "2d", "1/3", "2/3", 0.3485], ["Pd", "3e", 0.5, 0, 0], ["Pd", "6i", 0.1658, 0.8342, 0.7365], ["B", "2d", "1/3", "2/3", 0.8604], ["Bi", "1b", 0, 0, 0.5]], "relaxed_in": "r²SCAN", "starting_structure": "a calculated one from the Alexandria database"}, "ground_state": {"method": "r²SCAN", "program": "dft", "energy_above_hull_meV_per_atom": 78, "magnetic_order": "none"}, "notes_on_the_results": {"notes": ["The plasma frequency is 2.11 eV in the ab plane and 1.99 along c, with a root mean square of 2.07. On their own k-mesh, these sums have 0.15 states per eV and atom at the Fermi level.", "The resistivity times λ is 53.8 × 10⁻¹⁶ Ω m² in the ab plane and 59.5 along c, with a harmonic mean of 55.6."]}, "run_times": {"this_property": ["r²SCAN single point with band energies, 5 runs (15 atoms, 240 k-points): from 13 s (bands at 40 k-points) to 79 s (bands at 320 k-points) on 16 vCPUs (Intel Xeon), summing to 3.1 min.", "BoltzTraP2, band interpolation and Boltzmann transport, 3 runs (15 atoms, 5 bands): from 4 s (40 irreducible k-points) to 4 s (244 irreducible k-points) on 4 vCPUs (AMD EPYC), summing to 12 s.", "Together these used 51 vCPU-minutes."]}}